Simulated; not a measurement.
{"formula": "Ti", "space_group": "P6_3/mmc", "property": "a first look at the mean thermal expansion and, from orthorhombic up, each axis's", "method": {"name": "quasi-harmonic phonons in a learned potential, starting from the crystal as relaxed in r²SCAN", "program": "the learned potential PET-MAD", "settings": {"potential": "PET-MAD"}, "run_in": "PET-MAD", "by_quantity": ["bulk modulus: PET-MAD, Reuss's bound at 300 K, on a structure that the potential relaxed and DFT didn't", "Grüneisen parameter: PET-MAD, quasi-harmonic to first order, on a structure that the potential relaxed and DFT didn't, at 300 K", "heat capacity: PET-MAD, quasi-harmonic to first order, at constant pressure, on a structure that the potential relaxed and DFT didn't, at 300 K", "linear thermal expansion: PET-MAD, quasi-harmonic to first order, on a structure that the potential relaxed and DFT didn't, at 300 K; a mean over directions", "mean linear thermal expansion: PET-MAD, quasi-harmonic to first order, on a structure that the potential relaxed and DFT didn't; a mean over directions"], "in_general": "The potential, not DFT, relaxes the crystal, whose phonons are calculated with it pulled and pushed. Grüneisen's relation gives the expansion, at the volume of 0 K. A potential's phonons can change erratically with strain. Which axis expands most is often wrong. The potential gives the forces and stresses. Our own scripts relax the crystal and take its compliance and force constants by finite differences, phonopy interpolates those, and the scripts sum over the modes.", "caveats": ["This first-order formula was chosen here over the full quasi-harmonic one because it matched measured expansions better, and this crystal may have been among those compared."]}, "notes": ["Thermal expansion, quasi-harmonic to first order, in the learned potential PET-MAD, which learned r²SCAN. The potential itself relaxed the crystal, to 17.45 Å³ per atom, and every value here is for that structure, which DFT didn't relax. The phonons are on a dense mesh, with the crystal pulled and pushed a little. The axes are those of its cell in P6_3/mmc, with a = 2.93 and c = 4.68 Å. The values along them are very unsure: the length of our pulls alone can part two equivalent directions by 10 × 10⁻⁶/K, as it did when hcp Zr was treated as orthorhombic. It leaves out electrons, spins, defects, melting and other changes of phase, and any anharmonicity beyond the modes' shift with strain."], "values": {"mean_linear_thermal_expansion_at_300_K_by_a_learned_potential_in_10⁻⁶/K": 6.0, "mean_linear_thermal_expansion_from_300_to_1000_K_by_a_learned_potential_in_10⁻⁶/K": 6.3, "mean_Grüneisen_parameter_at_300_K_by_a_learned_potential": 0.78, "thermal_pressure_coefficient_at_300_K_by_a_learned_potential_in_MPa/K": 1.76, "Reuss_bulk_modulus_at_300_K_by_a_learned_potential_in_GPa": "98.4 (and 97.6 at 0 K without vibrations)", "heat_capacity_at_constant_pressure_at_300_K_by_a_learned_potential_in_J/(K·mol_of_atoms)": 23.7, "thermal_expansion_along_a_at_300_K_by_a_learned_potential_in_10⁻⁶/K": 7.6, "thermal_expansion_along_b_at_300_K_by_a_learned_potential_in_10⁻⁶/K": 7.6, "thermal_expansion_along_c_at_300_K_by_a_learned_potential_in_10⁻⁶/K": 2.7}, "structure": {"cell": {"a": 2.936, "c": 4.638}, "sites": [["Ti", "2c", "1/3", "2/3", 0.25]], "relaxed_in": "r²SCAN", "starting_structure": "a measured one from the Crystallography Open Database"}, "notes_on_the_results": {"notes": ["At 300 K the mean linear coefficient is 6.0 × 10⁻⁶/K: 7.6 across c and 2.7 along c. The mean coefficient is 3.5 at 100 K, 5.5 at 200 K, 6.2 at 400 K, 6.3 at 500 K, 6.3 at 700 K, 6.4 at 1000 K and 6.4 at 1300 K, and averages 6.3 from 300 to 1000 K. The modes and the stiffness are kept as at 0 K, so a real crystal's coefficient usually rises further when hot.", "At 300 K the coefficient is the mean Grüneisen parameter, 0.78, times the heat capacity, 2.24 J/(K cm³), over three times the bulk modulus, 97.9 GPa by Reuss's bound, all at the volume that zero-point motion gives at 0 K. The first two multiply to the thermal pressure coefficient, by which the pressure rises at fixed volume: 1.76 MPa/K.", "The lowest third of the modes, at 111 cm⁻¹ on average, have a Grüneisen parameter of 0.02, and add 0.1 × 10⁻⁶/K to the mean coefficient. For the middle third (173 cm⁻¹) those are 1.06 and 2.7, and for the highest (210 cm⁻¹) 1.30 and 3.2.", "If the cell were held, the thermal pressure would grow by 1.98 across c and 1.33 along c, in MPa/K. The compliances that turn that into strain, at the volume of 0 K, are S₁₁ + S₁₂ = 4.88, S₁₃ = −1.51 and S₃₃ = 6.51 per TPa.", "Zero-point motion changes the static crystal's volume by +0.27%, and warming to 300 K by a further +0.35%. That takes the bulk modulus from the static crystal's 97.6 GPa to 98.4. The heat capacity at 300 K is 23.6 J/(K·mol of atoms) at constant volume, and 23.7 at constant pressure."], "on_the_method": {"caveats": ["The phonons are on a dense mesh, with the crystal pulled and pushed a little. The axes are those of its cell in P6_3/mmc, with a = 2.93 and c = 4.68 Å. The values along them are very unsure: the length of our pulls alone can part two equivalent directions by 10 × 10⁻⁶/K, as it did when hcp Zr was treated as orthorhombic. It leaves out electrons, spins, defects, melting and other changes of phase, and any anharmonicity beyond the modes' shift with strain."]}}, "run_times": {"this_calculation": ["The learned potential PET-MAD, relaxation (2 atoms): 12 s on 4 vCPUs (Intel Xeon).", "The learned potential PET-MAD, relaxation, and quasi-harmonic phonons in supercells (2-atom unit cell): 23 s on 4 vCPUs (Intel Xeon).", "Together these used 2.3 vCPU-minutes."]}}